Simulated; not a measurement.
{"formula": "CaHgSiO4·H2O", "space_group": "Cc", "property": "Bader charges", "method": {"name": "r²SCAN, with Bader's analysis of the density", "program": "our DFT code", "known_error": "In our tests on over 100 crystals, our DFT code's and VASP's mean charges of an element differed by 0.01 e in the median, and by about 0.3 e at most, in perchlorates, where our DFT code's match a calculation with all the electrons."}, "notes": ["Sites are numbered by element in the order of the structure's list, and are given only where an element's atoms differ by 0.05 e or more.", "A Bader charge is not an oxidation state: in a salt it's usually smaller, and in an alloy it also counts how the atoms share the space.", "Our own script averages the atoms' charges, and gives any maximum of the density on a bond between two like atoms of a non-metal or metalloid to those atoms.", "The values leave out spin–orbit coupling.", "The remaining notes are on the crystal's structure and ground state.", "The gap in r²SCAN is typically 20 to 30% too narrow, by our tests."], "values": {"mean_charges_e": {"Ca": 1.64, "Hg": 1.05, "H": 0.63, "Si": 3.3, "O": -1.45}, "charges_of_unlike_sites_e": {"O1": -1.59, "O2": -1.39, "O3": -1.32, "O4": -1.4, "O5": -1.55}, "mean_basin_volumes_Å3": {"Ca": 11.9, "Hg": 22.3, "H": 1.5, "Si": 2.8, "O": 15.6}}, "structure": {"cell": {"a": 5.125, "b": 17.133, "c": 5.552, "beta": 104.41}, "sites": [["Ca", "4a", 0, 0.0683, 0], ["Hg", "4a", 0.0797, 0.2596, 0.233], ["H", "4a", 0.2882, 0.0787, 0.5715], ["H", "4a", 0.4652, 0.0156, 0.748], ["Si", "4a", 0.161, 0.377, 0.8593], ["O", "4a", 0.2564, 0.4631, 0.8006], ["O", "4a", 0.2656, 0.3184, 0.6645], ["O", "4a", 0.2863, 0.0422, 0.7098], ["O", "4a", 0.3066, 0.3512, 0.1503], ["O", "4a", 0.3368, 0.1307, 0.3098]], "relaxed_in": "r²SCAN", "starting_structure": "a calculated one from the Open Quantum Materials Database"}, "ground_state": {"method": "r²SCAN", "program": "our DFT code", "energy_above_hull_meV_per_atom": 29, "magnetic_order": "none"}, "run_times": {"this_property": ["Our DFT code, r²SCAN single point with Bader charges (20 atoms, 216 k-points): 27 s on 16 vCPUs (Intel Xeon)."]}}